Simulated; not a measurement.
{"material": "amorphous Si₄₆Te₅₄", "family": "selector and phase-change alloys", "design": {"base": "Te", "second": "Si", "second_percent": 46, "third": null, "third_percent": 0, "fourth": null, "fourth_percent": 0}, "nominal_atomic_percent": {"Si": 46.0, "Te": 54.0}, "method": "One cell of this glass, which learned potentials quenched from the melt and DFT then relaxed. One cell's values scatter about the glass's. The melts were cooled under a load, which was chosen to bring six trial glasses near their measured densities. So fast a quench leaves more disorder than a real glass has, and the composition may really crystallise or unmix. VASP then calculated the cells in r²SCAN+rVV10 at one k-point, without spin. A learned potential proposes how the ions follow a strain or a field, and directions in which it slides are pinned. That can leave one cell's modulus a fifth too high. The moduli are Voigt's averages, an upper bound. Neighbours are counted within 0.4 Å of the sum of their covalent radii but not across four-membered rings, and their means are over the atoms. The mean bond length averages each kind of bond's median. The formation energy is from the elements' crystals and molecules, with no correction. The electrons' responses are plain r²SCAN's. The spectrum is of independent electrons on a finer mesh, with the empty bands raised by HSE06's shift. Tauc's line is fitted where α is 100,000 to 400,000 per cm. The index is at 1550 nm, from that spectrum alone. The index leaves out the defects' absorption, below the Tauc gap or under 0.25 eV in r²SCAN. A nearly gapless cell's index can be a fifth from the others'.", "check_against_measurements": {"summary": "Against measurements on chalcogenide films and glasses, this method's mean error, and its root-mean-square error in a change, were: density 3% low and 4% (32 cases, and 1 with no value); Young's modulus 14% low and 20% (32 cases); index 7% high and 11% (18 cases); dielectric constant κ 4% high and 24% (8 cases, and 2 with no value); Tauc gap 22% low and 29% (27 cases). Over amorphous materials of all sorts, they were 1% high and 2% for 50 bond lengths, and 1% high and 13% for 53 coordination numbers. Between like materials the Tauc gap did no better than predicting no change. There were too few cases to judge dielectric constant κ. No formation energy or thermal conductivity was compared.", "properties": {"density": {"bar": "met", "least_change_taken_as_resolved": "10%"}, "Young's modulus": {"bar": "missed, with an error in a change of 20%, against a bar of 13% and 44% for predicting no change", "least_change_taken_as_resolved": "22%"}, "refractive index": {"bar": "missed, with an error in a change of 11%, against a bar of 3.5% and 22% for predicting no change", "least_change_taken_as_resolved": "13%"}, "mean bond length": {"bar": "missed, with an error in a change of 2.7% among films, against a bar of 2% and 22% for predicting no change", "least_change_taken_as_resolved": "4%"}, "mean coordination number": {"bar": "missed, with an error in a change of 13% (15% among films), against a bar of 10% and 69% for predicting no change", "least_change_taken_as_resolved": "17%"}}, "failed": {"Tauc gap, between like materials": "an error in a change of 29%, against a bar of 9% and 24% for predicting no change"}}, "atoms_in_the_cell": {"Si": 46, "Te": 54}, "density_g_per_cm3": 4.303, "youngs_modulus_gpa": 32.488, "mean_coordination": 2.9, "mean_bond_length_angstrom": 2.493, "formation_energy_ev_per_atom": 0.048, "static_dielectric_constant": 12.512, "refractive_index": 3.188, "tauc_gap_ev": 1.141, "bulk_modulus_gpa": 22.143, "shear_modulus_gpa": 12.939, "electronic_dielectric_constant": 9.974, "hse06_gap_between_levels_at_gamma_ev": 0.719, "failures": [], "structure_from_the_learned_potential": {"cubic_cell_side_angstrom": 14.682, "positions_angstrom": {"Si": [[1.514, 1.164, 9.224], [2.771, 2.263, 4.514], [7.295, 13.795, 12.32], [1.857, 3.225, 8.132], [3.833, 9.76, 1.189], [3.784, 13.39, 7.483], [9.656, 11.567, 10.768], [11.933, 9.2, 6.059], [10.302, 8.022, 4.83], [4.933, 0.029, 9.024], [6.19, 13.172, 10.313], [13.307, 13.791, 2.439], [9.556, 6.18, 1.592], [6.756, 0.563, 14.136], [4.885, 1.571, 5.421], [11.378, 11.435, 9.168], [5.427, 4.272, 2.573], [13.847, 7.851, 6.222], [11.255, 4.979, 7.315], [7.376, 11.831, 1.039], [1.762, 10.574, 1.956], [9.602, 6.608, 6.658], [11.177, 12.695, 7.112], [8.572, 0.764, 5.749], [8.518, 9.122, 3.715], [0.034, 0.961, 1.79], [14.676, 3.51, 14.33], [4.531, 9.342, 11.495], [11.322, 9.229, 8.347], [7.714, 7.461, 2.258], [4.125, 2.038, 12.204], [4.45, 11.588, 10.56], [9.392, 3.779, 14.017], [13.187, 6.237, 7.79], [9.712, 6.161, 13.894], [7.29, 2.817, 13.713], [13.234, 3.658, 10.506], [2.038, 8.673, 5.372], [5.538, 1.898, 7.687], [14.067, 11.519, 14.501], [12.935, 4.089, 12.838], [10.874, 1.221, 5.468], [5.978, 7.28, 5.384], [8.389, 7.987, 12.909], [3.275, 0.475, 10.619], [5.798, 6.526, 3.201]], "Te": [[14.131, 10.329, 12.248], [11.189, 2.276, 13.065], [6.725, 9.67, 5.399], [5.893, 4.648, 0.077], [6.821, 8.507, 0.173], [3.056, 9.254, 13.51], [2.934, 4.033, 2.734], [0.861, 3.283, 5.864], [12.276, 0.276, 7.338], [12.785, 7.743, 9.78], [0.822, 9.165, 7.551], [11.581, 7.088, 2.834], [0.417, 7.141, 4.169], [6.464, 7.653, 11.238], [4.273, 4.016, 8.466], [12.153, 13.058, 0.201], [4.261, 0.857, 14.437], [8.801, 12.987, 6.267], [4.01, 10.969, 8.109], [7.415, 5.406, 6.322], [9.602, 3.67, 1.859], [5.001, 13.735, 5.276], [14.004, 1.248, 10.499], [2.969, 4.318, 11.784], [7.967, 14.26, 1.404], [1.772, 5.268, 14.069], [2.533, 12.929, 11.589], [6.662, 2.372, 3.767], [6.845, 11.496, 13.285], [13.659, 12.078, 10.137], [9.049, 8.177, 8.537], [10.271, 9.653, 12.406], [1.507, 12.692, 0.612], [12.217, 6.433, 13.476], [0.658, 1.118, 13.983], [13.872, 3.389, 2.036], [12.63, 11.522, 5.373], [8.05, 2.089, 7.919], [1.969, 0.197, 3.33], [2.057, 11.027, 4.434], [11.109, 0.34, 3.136], [3.628, 7.509, 2.331], [14.29, 9.429, 1.282], [5.166, 11.619, 2.246], [0.384, 5.102, 9.288], [3.786, 7.267, 6.582], [1.354, 14.136, 7.36], [2.867, 8.047, 10.276], [9.449, 10.971, 2.263], [9.756, 13.9, 11.705], [6.468, 2.659, 11.329], [11.492, 3.68, 5.154], [10.861, 3.79, 9.518], [7.592, 11.293, 9.338]]}}, "structure_relaxed_by_dft": {"cubic_cell_side_angstrom": 14.671, "positions_angstrom": {"Si": [[1.504, 1.175, 9.273], [2.751, 2.338, 4.528], [7.355, 13.799, 12.243], [1.866, 3.237, 8.186], [3.84, 9.825, 1.227], [3.744, 13.355, 7.537], [9.626, 11.527, 10.687], [11.939, 9.125, 6.07], [10.308, 7.978, 4.837], [4.912, 0.021, 9.032], [6.161, 13.152, 10.302], [13.151, 14.363, 1.856], [9.545, 6.113, 1.623], [6.849, 0.567, 14.064], [4.845, 1.56, 5.413], [11.37, 11.367, 9.14], [5.447, 4.242, 2.528], [13.856, 7.796, 6.206], [11.26, 4.921, 7.272], [7.426, 11.799, 1.041], [1.766, 10.607, 2.034], [9.6, 6.541, 6.626], [11.154, 12.63, 7.12], [8.546, 0.682, 5.613], [8.525, 9.067, 3.748], [0.178, 1.304, 1.788], [14.666, 3.676, 14.233], [4.538, 9.359, 11.556], [11.291, 9.169, 8.334], [7.733, 7.419, 2.276], [4.127, 2.08, 12.195], [4.413, 11.603, 10.628], [9.399, 3.762, 14.012], [13.202, 6.176, 7.754], [9.715, 6.131, 13.92], [7.305, 2.834, 13.689], [13.208, 3.675, 10.463], [2.081, 8.67, 5.426], [5.501, 1.859, 7.676], [14.042, 11.483, 14.44], [12.899, 4.117, 12.768], [10.859, 1.176, 5.559], [5.972, 7.205, 5.354], [8.406, 7.964, 12.946], [3.28, 0.491, 10.64], [5.801, 6.49, 3.167]], "Te": [[14.116, 10.281, 12.222], [11.205, 2.271, 13.072], [6.692, 9.613, 5.396], [5.87, 4.657, 0.027], [6.892, 8.59, 0.24], [3.035, 9.377, 13.553], [2.943, 3.924, 2.591], [0.896, 3.409, 5.912], [12.167, 0.229, 7.501], [12.782, 7.697, 9.755], [0.798, 9.126, 7.575], [11.57, 7.02, 2.846], [0.476, 7.211, 4.119], [6.433, 7.62, 11.324], [4.288, 3.999, 8.526], [12.096, 13.107, 14.631], [4.358, 0.817, 14.395], [8.838, 12.88, 6.115], [3.961, 10.922, 8.182], [7.395, 5.343, 6.382], [9.534, 3.591, 1.875], [4.848, 13.704, 5.276], [13.984, 1.261, 10.558], [2.939, 4.385, 11.78], [8.04, 14.255, 1.372], [1.712, 5.486, 14.007], [2.489, 12.957, 11.649], [6.666, 2.349, 3.791], [6.928, 11.529, 13.254], [13.655, 12.0, 10.068], [9.034, 8.084, 8.533], [10.281, 9.604, 12.326], [1.356, 12.769, 0.756], [12.224, 6.421, 13.553], [0.848, 1.307, 14.015], [13.806, 3.612, 1.958], [12.65, 11.437, 5.419], [8.025, 1.84, 7.902], [1.694, 0.247, 3.531], [2.078, 11.041, 4.503], [11.208, 14.47, 3.366], [3.666, 7.503, 2.258], [14.244, 9.467, 1.338], [5.189, 11.703, 2.231], [0.401, 5.119, 9.308], [3.799, 7.196, 6.583], [1.316, 14.11, 7.434], [2.901, 8.047, 10.293], [9.473, 10.942, 2.334], [9.776, 13.917, 11.462], [6.466, 2.732, 11.316], [11.52, 3.592, 5.104], [10.824, 3.75, 9.463], [7.528, 11.248, 9.306]]}}, "run_times": ["melt and quench on a learned NEP in LAMMPS, and an anneal on PET-MAD-S 1.6, 6 runs (100 atoms): 651 to 715 s each on 4 vCPUs (Intel Xeon).", "r²SCAN+rVV10 relaxation in VASP, 6 runs (100 atoms): 389 to 1,992 s each on 16 vCPUs (AMD EPYC, Intel Xeon).", "r²SCAN response to a field in VASP, 4 runs (100 atoms): 1,094 to 2,635 s each on 16 vCPUs (AMD EPYC, Intel Xeon).", "r²SCAN+rVV10 force constants in VASP, 4 runs (100 atoms): 383 to 537 s each on 16 vCPUs (AMD EPYC, Intel Xeon).", "r²SCAN+rVV10 elastic constants in VASP, 6 runs (100 atoms): 752 to 1,426 s each on 16 vCPUs (AMD EPYC, Intel Xeon).", "HSE06 levels in VASP, 4 runs (100 atoms): 165 to 295 s each on 16 vCPUs (AMD EPYC, Intel Xeon).", "r²SCAN optical spectrum in VASP, 4 runs (100 atoms): 347 to 749 s each on 16 vCPUs (AMD EPYC, Intel Xeon)."]}